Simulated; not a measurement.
{"formula": "La2Pt4AgSn3", "space_group": "P-4m2", "property": "plasma frequency and Fermi velocity", "method": {"name": "r²SCAN", "program": "The DFT code and BoltzTraP2 26.3.1", "known_error": "In our tests on 28 metals, its plasma frequencies missed the measured ones by 13% in the median and were mostly too high, most of all in the magnets Fe and FeSn, at 1.7 and 2.6 times the measured."}, "notes": ["BoltzTraP2 interpolated the bands from 594 irreducible k-points. The sums over the Fermi surface are at 300 K, without spin–orbit coupling. The plasma frequency is Drude's, unscreened. All electrons are taken to have one mean free path λ, which isn't calculated. Correlations that make electrons heavier are left out."], "structure": {"cell": {"a": 4.551, "c": 10.817}, "sites": [["La", "2g", 0, 0.5, 0.254], ["Pt", "1a", 0, 0, 0], ["Pt", "1b", 0.5, 0.5, 0], ["Pt", "2g", 0, 0.5, 0.6351], ["Ag", "1c", 0.5, 0.5, 0.5], ["Sn", "1d", 0, 0, 0.5], ["Sn", "2g", 0, 0.5, 0.8731]], "relaxed_in": "r²SCAN", "starting_structure": "a calculated one from the Alexandria database"}, "values": {"plasma_frequency_eV": 4.04, "rms_fermi_velocity_1e5_m_per_s": 5.2, "resistivity_times_mean_free_path_1e-16_ohm_m2": 17.1, "lowest_plasma_frequency_eV": 2.7, "highest_plasma_frequency_eV": 4.56, "resistivity_times_mean_free_path_along_best_axis_1e-16_ohm_m2": 13.7, "resistivity_times_mean_free_path_along_worst_axis_1e-16_ohm_m2": 35.0}, "ground_state": {"method": "r²SCAN", "program": "dft", "energy_above_hull_meV_per_atom": 56, "magnetic_order": "none"}, "notes_on_the_results": {"notes": ["The plasma frequency is 4.56 eV in the ab plane and 2.70 along c, with a root mean square of 4.04. On their own k-mesh, these sums have 0.52 states per eV and atom at the Fermi level.", "The resistivity times λ is 13.7 × 10⁻¹⁶ Ω m² in the ab plane and 35.0 along c, with a harmonic mean of 17.1."]}, "run_times": {"this_property": ["r²SCAN single point with band energies (10 atoms, 196 k-points, bands at 40 k-points): 27 s on 4 vCPUs (AMD EPYC).", "r²SCAN single point with band energies, 6 runs (10 atoms, 196 k-points): from 13 s (bands at 105 k-points) to 43 s (bands at 320 k-points) on 16 vCPUs (AMD EPYC), summing to 3.2 min.", "BoltzTraP2, band interpolation and Boltzmann transport, 4 runs (10 atoms, 8 bands): from 5 s (228 irreducible k-points) to 8 s (594 irreducible k-points) on 4 vCPUs (AMD EPYC), summing to 25 s.", "Together these used 55 vCPU-minutes."]}}